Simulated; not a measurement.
{"formula": "Ti4O3N", "space_group": "Pm-3m", "property": "electron–phonon coupling and superconductivity", "method": {"name": "An attempt at harmonic phonons and their coupling to the electrons by linear response in r²SCAN, without spin–orbit coupling", "program": "dft", "known_error": "In our tests, several metals that have been made had an imaginary phonon in PBEsol, and of the 48 that didn't, three had one in r²SCAN."}, "notes": ["The run wasn't on the structure given, but on the one to which it relaxes again in r²SCAN without moments.", "The remaining notes are on the crystal's structure and ground state.", "Without a U, r²SCAN can turn an insulating oxide or halide with moments into a metal.", "r²SCAN can give a metal moments that are too large, or that the real one lacks, and can choose the wrong order."], "values": {"electron_phonon_coupling_lambda": null, "superconducting_temperature_K": null}, "structure": {"cell": {"a": 4.262}, "sites": [["Ti", "1a", 0, 0, 0], ["Ti", "3c", 0, 0.5, 0.5], ["O", "3d", 0.5, 0, 0], ["N", "1b", 0.5, 0.5, 0.5]], "relaxed_in": "r²SCAN", "starting_structure": "an ordered model of a disordered alloy, made by putting other elements into a structure from the Materials Project or the Crystallography Open Database and relaxing it with the learned potential PET-OMat"}, "ground_state": {"method": "r²SCAN", "program": "dft", "energy_above_hull_meV_per_atom": 207, "magnetic_order": "ferrimagnetic"}, "notes_on_the_results": {"notes": ["No value is given. The ground state has moments, which a run in PBEsol didn't keep, and this calculation is of the crystal without them.", "In r²SCAN it has an imaginary harmonic phonon, of 39.8i meV at Γ. The crystal may distort, or be held by its atoms' own motion, or the functional may be wrong. Over the three modes of that frequency, O has 52% of the atoms' mean square displacement and Ti 44%. Of the mean square motion between O and its nearest neighbours (Ti), nearly all is across the bonds. The run stops at the first phonon past about 2.5i meV, so any that it hadn't reached may be more strongly imaginary."]}, "run_times": {"this_property": ["r²SCAN single point, 2 runs (8 atoms): 4 s (108 k-points) and 6 s (1,024 k-points) on 4 vCPUs (AMD EPYC).", "r²SCAN relaxation (8 atoms, 500 k-points, 4 steps): 6 s on 4 vCPUs (AMD EPYC).", "r²SCAN DFPT electron–phonon coupling with its ground state, Boltzmann resistivity and Eliashberg equations, stopped early after an imaginary phonon (8 atoms, 9×9×9 k-mesh, 3×3×3 q-mesh): 94 s on 60 vCPUs (Intel Xeon).", "Together these used 95 vCPU-minutes."]}}